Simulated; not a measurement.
{"formula": "MgTi4InC2", "space_group": "P-6m2", "property": "optical response and colour of a metal", "method": {"name": "r²SCAN", "program": "dft", "known_error": "In our tests on 21 metals, its reflectance near 633 nm missed the measured one by 4 percentage points in the median, but by 19 to 28 in copper, TiN and AuAl₂, and in an earlier test by 38 in VN."}, "notes": ["The spectrum is that of independent particles, without local fields or spin–orbit coupling. The free electrons' damping isn't calculated, but taken as 0.1 eV. The transitions between bands are smeared by 0.1 eV, and their lifetimes, which would smooth peaks and dips, are left out.", "A reflectance is a flat surface's at normal incidence, and the colour is that of its mirror reflection in daylight. They and ε are means over polarisations. The film is free-standing and has that mean ε, and the sunlight is AM1.5G. The sphere is far smaller than the wavelength, and a value for a range is a mean over photon energy. The dip is the lowest clear local minimum from 390 to 750 nm, and its place is only rough.", "The lowest plasmon is taken as the first energy at which ε₁ rises through zero with an ε₂ under 2, or under 5 if that zero is sharp. The strongest peak of energy loss can lie far higher. Over 8 eV ε₁ often grazes zero, so the plasmon can be many eV wide, and another zero could have counted. Its energy hasn't been tested against measurement."], "values": {"unscreened_plasma_energy_of_free_electrons_eV": 3.6, "least_unscreened_plasma_energy_over_polarisations_eV": 1.55, "polarisation_of_plasmon_and_onset": "across c", "lowest_plasmon_eV": 13.36, "interband_onset_eV": null, "reflectance_percent": {"450 nm": 40, "550 nm": 49, "633 nm": 46, "650 nm": 45}, "permittivity_at_633_nm": {"ε1": 6.2, "ε2": 17}, "dip_in_reflectance": {"wavelength_nm": 440, "reflectance_percent": 40}, "interband_ε2": {"0.5 eV": 34, "0.75 eV": 35, "1 eV": 27, "1.25 eV": 23, "1.5 eV": 16, "2 eV": 17, "3 eV": 14, "5 eV": 10}, "colour_CIELAB": {"L*": 75, "a*": -4, "b*": 8, "C*": 9}, "sunlight_absorbed_by_an_opaque_piece_percent": 48, "daylight_through_a_10_nm_film_percent": 27, "width_of_hyperbolic_range_eV": 0.0, "absorption_of_a_small_sphere_in_water_um2_per_um3": {"400 to 700 nm": 15, "700 to 1350 nm": 6.7}, "mean_interband_ε2_from_800_to_2500_nm": 27}, "structure": {"cell": {"a": 3.111, "c": 14.558}, "sites": [["Mg", "1a", 0, 0, 0], ["Ti", "2g", 0, 0, 0.3327], ["Ti", "2h", "1/3", "2/3", 0.1793], ["In", "1d", "1/3", "2/3", 0.5], ["C", "2i", "2/3", "1/3", 0.2562]], "relaxed_in": "r²SCAN", "starting_structure": "a calculated one from the Open Quantum Materials Database"}, "ground_state": {"method": "r²SCAN", "program": "dft", "energy_above_hull_meV_per_atom": 21, "magnetic_order": "none"}, "notes_on_the_results": {"notes": ["The free electrons' plasma energy is 3.60 eV (4.3 across c and 1.6 along c). The plasmon is given for light polarised across c, where the crystal conducts best. That polarisation's ε₁ first rises through zero at 1.66 eV, but with an ε₂ of 12 that is too damped to count as a plasmon. The lowest zero that is sharp, or has little loss, is the plasmon at 13.36 eV.", "For light polarised across c, the ε₂ of the transitions between bands is already over 1 at 0.3 eV, the lowest energy that is looked at, so no onset is given. A clear window, in which it stays under 1 just above the plasmon, is looked for only where the plasmon lies under 5 eV.", "At 633 nm, depending on the polarisation, it reflects 45% across c and 49% along c, a contrast of 4 points.", "Between 0.5 and 5 eV, a small sphere of it in water absorbs with its most prominent peak at 1.64 eV, where its cross-section for each volume is 11 μm² per μm³ and ε is −0.56 + 12i for the polarisation that absorbs most. By 5 eV that cross-section has risen further, to 51. The sphere's plasmon needs ε₁ near −3.5 and a small ε₂.", "From 0.3 eV, the lowest energy that is looked at, to 1.65 eV, ε₁ is negative for one polarisation and positive for another, and that is the widest of several such stretches. But to count as hyperbolic it has to be larger in size than ε₂ in both, and no such range is 0.05 eV wide. Within that stretch it comes nearest at 1.44 eV, where ε is −8.0 + 17i across c and 13 + 20i along c."]}, "run_times": {"this_property": ["r²SCAN single point with independent-particle optics (8 atoms, 588 k-points, 99 bands, k·p interpolation between the k-points): 70 s on 4 vCPUs (AMD EPYC)."]}}